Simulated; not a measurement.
{"formula": "Bi2GeO5", "space_group": "C2/c", "property": "Seebeck coefficient against doping and temperature", "of": {"carriers": "holes"}, "method": {"name": "Boltzmann equation at a constant relaxation time, on HSE06's bands with spin–orbit coupling, as our own script fitted them to its levels and r²SCAN's", "program": "The DFT code and BoltzTraP2 26.3.1", "known_error": "In our only tests with gaps over 1 eV in r²SCAN, on three oxides and TiCoSb, whose gaps reach 2.2 eV, it fell short of all 14 measured coefficients, typically by a third. Our checks add no k-points between the lines that a note describes, so a value can occasionally be off by several times what they show, above all where many bands cross near an edge, as in a supercell."}, "notes": ["Each mass is that of one parabolic band with as many holes and the same conductivity or Seebeck coefficient.", "The values without an axis are for grains of all orientations side by side. In so low a symmetry the axes are the conductivity's principal ones, which are found anew at each doping and temperature.", "While one sign of carrier conducts, the coefficient depends on how the relaxation time changes with energy, and not on its length. The second set of values has scattering in proportion to the density of states, which in doped crystals missed measurements by more, nearly always falling short, and sometimes had the wrong sign.", "Doping only moves the Fermi level in the static crystal's bands, which is crude at 10²¹ per cm³. Phonon drag and polarons are left out, and whether the crystal can be so doped or so heated isn't calculated.", "The remaining notes are on the crystal's structure and ground state.", "With spin–orbit coupling a gap in r²SCAN is usually too narrow, so it needn't be nearer the real one than the gap without."], "caution": "Some of these results are doubtful; see the notes after them.", "structure": {"cell": {"a": 15.097, "b": 7.027, "c": 11.242, "beta": 122.27}, "sites": [["Bi", "8f", 0.0461, 0.2442, 0.4911], ["Bi", "8f", 0.1431, 0.1114, 0.8463], ["Ge", "8f", 0.1825, 0.4088, 0.3141], ["O", "8f", 0.0239, 0.086, 0.9079], ["O", "8f", 0.0883, 0.5072, 0.1515], ["O", "8f", 0.1263, 0.2017, 0.3339], ["O", "8f", 0.1982, 0.1339, 0.6727], ["O", "8f", 0.2046, 0.4357, 0.9504]], "relaxed_in": "r²SCAN", "starting_structure": "a calculated one from the Alexandria database"}, "values": {"net_doping_per_cm3": [1e+18, 1e+19, 1e+20, 1e+21], "seebeck_coefficient_microvolt_per_K": {"300 K": [758, 560, 362, 166], "600 K": [804, 606, 407, 207], "900 K": [830, 632, 433, 234]}, "seebeck_coefficient_with_scattering_by_density_of_states_microvolt_per_K": {"300 K": [724, 526, 330, 153], "600 K": [806, 607, 409, 215], "900 K": [847, 649, 451, 254]}, "seebeck_coefficient_by_axis_microvolt_per_K": {"best conducting": {"300 K": [744, 546, 348, 152], "600 K": [785, 586, 387, 186], "900 K": [806, 608, 409, 208]}, "second": {"300 K": [758, 559, 362, 169], "600 K": [838, 639, 440, 240], "900 K": [860, 662, 463, 263]}, "third": {"300 K": [798, 599, 400, 198], "600 K": [810, 611, 413, 214], "900 K": [838, 639, 441, 242]}}, "conductivity_over_relaxation_time_1e18_per_ohm_m_s": {"300 K": [0.0049, 0.049, 0.49, 4.4], "600 K": [0.0035, 0.035, 0.35, 3.3], "900 K": [0.0028, 0.028, 0.28, 2.7]}, "conductivity_over_relaxation_time_by_axis_1e18_per_ohm_m_s": {"best conducting": {"300 K": [0.0084, 0.083, 0.82, 7.1], "600 K": [0.0052, 0.052, 0.52, 4.7], "900 K": [0.0038, 0.038, 0.38, 3.4]}, "second": {"300 K": [0.0036, 0.036, 0.35, 3.2], "600 K": [0.0027, 0.027, 0.27, 2.7], "900 K": [0.0025, 0.025, 0.25, 2.5]}, "third": {"300 K": [0.0029, 0.029, 0.29, 2.9], "600 K": [0.0026, 0.026, 0.26, 2.4], "900 K": [0.0022, 0.022, 0.22, 2.1]}}, "fermi_level_below_the_valence_band_top_eV": {"300 K": [-0.17, -0.11, -0.05, 0.02], "600 K": [-0.39, -0.28, -0.16, -0.03], "900 K": [-0.63, -0.45, -0.27, -0.08]}, "conductivity_mass_in_electron_masses": {"300 K": [5.7, 5.7, 5.8, 6.4], "600 K": [8.0, 8.0, 8.1, 8.7], "900 K": [10, 10, 10, 11]}, "seebeck_mass_in_electron_masses": {"300 K": [7.8, 7.8, 7.7, 7.1], "600 K": [5.6, 5.6, 5.5, 5.1], "900 K": [4.5, 4.5, 4.5, 4.3]}, "highest_power_factor_over_relaxation_time_1e10_W_per_m_K2_s": {"300 K": 12, "600 K": 14, "900 K": 15}, "doping_at_that_power_factor_per_cm3": {"300 K": 8e+20, "600 K": 1e+21, "900 K": 1e+21}, "seebeck_coefficient_at_that_power_factor_microvolt_per_K": {"300 K": 182, "600 K": 207, "900 K": 234}, "gap_of_these_bands_eV": 3.4}, "ground_state": {"method": "r²SCAN", "program": "dft", "energy_above_hull_meV_per_atom": 51, "magnetic_order": "none"}, "notes_on_the_results": {"notes": ["The holes are so heavy that they may hop rather than move in bands, which the calculation assumes.", "The bands are r²SCAN's, corrected by a fit to HSE06's own levels at 36 k-points. Near the edges the fit misses a point that is left out of it by about 4 meV, on average.", "The bands have a gap of 3.40 eV, against a gap of 2.71 eV in r²SCAN with spin–orbit coupling.", "Within 0.3 eV of their top, the valence bands have maxima at the zone-boundary point k = (1, 0, −0.5) (one valley, shared by 2 bands), at a point near k = (0.6, 0, −0.63) (2 valleys, 0.15 eV lower), at a point near k = (0.07, 0.4, 0.12) (2 valleys, 0.20 eV lower) and at Γ (one valley, 0.24 eV lower). Here k is in the reciprocal axes of the conventional cell. Valleys with a barrier of under 15 meV between them count as one. Where two bands cross, the interpolation can make the crossing look like a valley.", "The sums count the calculated bands' states within 1.2 eV of the band edges, with BoltzTraP2's limit on the Fermi function's argument (fd._FD_XMAX) set to 60. For the second set, our script finds the mean squared velocity at each energy in bins of 0.005 meV, on up to eight randomly shifted k-meshes.", "BoltzTraP2 interpolated the bands from 1,043 k-points that symmetry leaves distinct, and misses further points near the edges by about 1 meV. The crystal's lattice planes lie up to 9.5 Å apart, so each k-point near a band edge was put on a line of 16 across the zone, at right angles to those planes. As a check, the sums were repeated with lines of half as many, and with a Fourier series that is smoother from one line to the next, each time with other random shifts. That changes the given tables of Seebeck coefficients and conductivities by 2% or less, with a coefficient's size taken as at least 86 μV/K and at most 500.", "The highest power factor is sought among the dopings of 10¹⁷ to 10²¹ per cm³ that give the coefficient the carriers' own sign, and leave the Fermi level within 0.5 eV of the gap. At 600 and 900 K it is still rising at one of those limits.", "The remaining notes are on the crystal's structure and ground state.", "Another structure of this formula, one from the Materials Project in space group Cmc2_1, lies 43 meV per atom below the crystal.", "The ground state's band edges weren't searched for again with spin–orbit coupling, so its gap with that may be too wide.", "Without spin–orbit coupling, a wide gap in r²SCAN of an oxide of Bi is typically within about 10% of the measured edge of absorption."]}, "run_times": {"this_property": ["r²SCAN+SOC single point with band energies, 5 runs (32 atoms, 24 k-points): from 31 s (bands at 31 k-points) to 2.6 min (bands at 34 k-points) on 16 vCPUs, summing to 5.2 min.", "Gaussian-process model of a hybrid's correction to the bands, 3 runs: 1 s each on 4 vCPUs (AMD EPYC), summing to 3 s.", "HSE06+SOC single point with band energies, 5 runs (32 atoms, 12 k-points, bands at 6 k-points, light settings): 3.5 to 4.7 min each on 32 vCPUs (Intel Xeon), summing to 20 min.", "r²SCAN+SOC single point with band energies, 18 runs (32 atoms, 24 k-points): from 71 s to 7.8 min (both of those: bands at 54 k-points) on 16 vCPUs (Intel Xeon), summing to 64 min.", "BoltzTraP2, band interpolation and Boltzmann transport, 3 runs (32 atoms, 14 bands): from 13 s to 16 s (both of those: 1,043 irreducible k-points) on 4 vCPUs (AMD EPYC), summing to 44 s.", "BoltzTraP2, band interpolation and search for valleys (32 atoms, 14 bands, 82 irreducible k-points): 1 s on 4 vCPUs (AMD EPYC).", "Together these used 29 vCPU-hours."]}}